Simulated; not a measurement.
{"formula": "La4SnSbSe2", "space_group": "P2/m", "property": "optical response and colour of a metal", "method": {"name": "r²SCAN+rVV10", "program": "dft", "known_error": "In our tests on 21 metals, its reflectance near 633 nm missed the measured one by 4 percentage points in the median, but by 19 to 28 in copper, TiN and AuAl₂, and in an earlier test by 38 in VN."}, "notes": ["The spectrum is that of independent particles, without local fields or spin–orbit coupling. The free electrons' damping isn't calculated, but taken as 0.1 eV. The transitions between bands are smeared by 0.1 eV, and their lifetimes, which would smooth peaks and dips, are left out.", "A reflectance is a flat surface's at normal incidence, and the colour is that of its mirror reflection in daylight. They and ε are means over polarisations. The film is free-standing and has that mean ε, and the sunlight is AM1.5G. The sphere is far smaller than the wavelength, and a value for a range is a mean over photon energy.", "r²SCAN+rVV10 misplaces the f levels of La, so the transitions from or to them are unreliable.", "The lowest plasmon is taken as the first energy at which ε₁ rises through zero with an ε₂ under 2, or under 5 if that zero is sharp. The strongest peak of energy loss can lie far higher. Over 8 eV ε₁ often grazes zero, so the plasmon can be many eV wide, and another zero could have counted. Its energy hasn't been tested against measurement."], "values": {"unscreened_plasma_energy_of_free_electrons_eV": 3.03, "polarisation_of_plasmon_and_onset": "none, as they are those of the mean ε", "lowest_plasmon_eV": 11.69, "interband_onset_eV": null, "reflectance_percent": {"450 nm": 33, "550 nm": 33, "633 nm": 32, "650 nm": 32}, "permittivity_at_633_nm": {"ε1": 6.4, "ε2": 7.9}, "interband_ε2": {"0.5 eV": 2.9, "0.75 eV": 3.6, "1 eV": 7.2, "1.25 eV": 9.0, "1.5 eV": 8.6, "2 eV": 7.7, "3 eV": 8.0, "5 eV": 7.8}, "colour_CIELAB": {"L*": 64, "a*": -3, "b*": 0, "C*": 3}, "sunlight_absorbed_by_an_opaque_piece_percent": 65, "daylight_through_a_10_nm_film_percent": 44, "width_of_hyperbolic_range_eV": 0.0, "absorption_of_a_small_sphere_in_water_um2_per_um3": {"400 to 700 nm": 14, "700 to 1350 nm": 7.4}, "mean_interband_ε2_from_800_to_2500_nm": 6.5}, "structure": {"cell": {"a": 7.694, "b": 4.502, "c": 7.791, "beta": 109.69}, "sites": [["La", "2m", 0.2565, 0, 0.7543], ["La", "2n", 0.2559, 0.5, 0.2502], ["Sn", "1a", 0, 0, 0], ["Sb", "1f", 0, 0.5, 0.5], ["Se", "1e", 0.5, 0.5, 0], ["Se", "1g", 0.5, 0, 0.5]], "relaxed_in": "r²SCAN+rVV10", "starting_structure": "a calculated one from the Alexandria database"}, "ground_state": {"method": "r²SCAN+rVV10", "program": "dft", "energy_above_hull_meV_per_atom": 15, "magnetic_order": "none"}, "notes_on_the_results": {"notes": ["The mean ε₁ first rises through zero at 0.76 eV, but with an ε₂ of 5.8 that is too damped to count as a plasmon. The lowest zero that is sharp, or has little loss, is the plasmon at 11.69 eV.", "Up to 8 eV, the mean ε₂ of the transitions between bands has local peaks of 9.1 at 1.3 eV, 9.5 at 2.5 eV, 8.5 at 4.0 eV and 7.6 at 5.7 eV. It is already over 1 at 0.3 eV, the lowest energy that is looked at, so no onset is given. A clear window, in which it stays under 1 just above the plasmon, is looked for only where the plasmon lies under 5 eV.", "At 633 nm, depending on the polarisation, the reflectance runs from 31 to 33%, a contrast of 2 points.", "Between 0.5 and 5 eV, a small sphere of it in water absorbs with its most prominent peak at 0.71 eV, where its cross-section for each volume is 13 μm² per μm³ and ε is −4.2 + 4.1i for the polarisation that absorbs most. By 5 eV that cross-section has risen further, to 46. The sphere's plasmon needs ε₁ near −3.5 and a small ε₂.", "From 6.38 eV to 6.82 eV, ε₁ is negative for one polarisation and positive for another, and that is the widest of several such stretches. But to count as hyperbolic it has to be larger in size than ε₂ in both, and no such range is 0.05 eV wide. Within that stretch it comes nearest at 6.56 eV, where ε is −1.0 + 7.3i along b and 0.83 + 6.7i nearly perpendicular to the bc plane."]}, "run_times": {"this_property": ["r²SCAN+rVV10 single point with independent-particle optics (8 atoms, 240 k-points, 120-point k-mesh for the optics, 171 bands, k·p interpolation between the k-points): 53 s on 16 vCPUs (AMD EPYC)."]}}